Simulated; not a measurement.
{"formula": "FeS2", "space_group": "Pa-3", "property": "sound speeds, the Debye temperature, and rough estimates of the thermal conductivity", "method": {"name": "Christoffel's equation for sound, starting from the crystal as relaxed in PBE+D3", "program": "dft", "run_in": "PBE+D3", "by_quantity": ["Debye temperature, longitudinal speed of sound, transverse speed of sound: PBE+D3, from the elastic constants"], "in_general": "The elastic constants, from strained cells in the ground state's own method, give the speeds and the Debye temperature. Cahill's model gives the conductivity of a glass, and Slack's formula a rough one for the crystal, with no scattering calculated and the anharmonicity guessed from Poisson's ratio. In our test on 51 measured crystals, with r²SCAN's elastic constants, Slack's was typically off by a factor of 2.6, either way. The ground state's own program gives the stresses. Our own scripts fit the elastic constants to them, and apply the published formulas."}, "structure": {"cell": {"a": 5.347}, "sites": [["Fe", "4a", 0, 0, 0], ["S", "8c", 0.3824, 0.3824, 0.3824]], "relaxed_in": "PBE+D3", "starting_structure": "a measured one from the Crystallography Open Database"}, "values": {"longitudinal_sound_speed_of_a_polycrystal_in_km/s": 8.41, "shear_sound_speed_of_a_polycrystal_in_km/s": 5.33, "Debye_mean_of_the_sound_speeds_in_km/s": 5.83, "highest_sound_speed_in_any_direction_in_km/s": 9.16, "lowest_sound_speed_in_any_direction_in_km/s": 4.82, "acoustic_impedance_of_a_polycrystal_in_MRayl": 43.9, "Debye_temperature_from_the_elastic_constants_in_K": 743, "least_lattice_thermal_conductivity_at_300_K_by_Cahill's_model_in_W/(m_K)": 1.43, "lattice_thermal_conductivity_at_300_K_by_Slack's_formula_in_W/(m_K)": 60.6}, "notes_on_the_results": {"notes": ["Sound, from the elastic constants by the DFT code's PBE+D3: in a polycrystal 8.41 km/s lengthwise and 5.33 in shear, from a bulk modulus of 171 GPa, a shear modulus of 148 GPa and a density of 5.21 g/cm³. Its acoustic impedance is 43.9 MRayl.", "The three waves' speeds in km/s are 9.16, 4.82 and 4.82 along a. Over all directions they range from 4.82 to 9.16.", "Debye temperature: 743 K, from a mean speed of 5.83 km/s, which is over the single crystal's directions and weights the slowest waves most.", "Cahill's model gives 1.43 W/(m K) at 300 K for the conductivity that its lattice would have as a glass, which is roughly the least that it could have.", "Slack's formula gives 61 W/(m K) at 300 K, for 12 atoms in the primitive cell and a Grüneisen parameter of 1.16, which is only guessed from Poisson's ratio, 0.16. No scattering of phonons was calculated."]}, "run_times": {"this_calculation": ["PBE+D3 relaxation in a fixed cell for the elastic constants, 2 runs (12 atoms, 13×13×13 k-mesh, 4 steps): 2.4 min each on 16 vCPUs (Intel Xeon)."]}}